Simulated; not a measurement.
{"series": "XPS lines: C in place of O at the interface, for amorphous SiO₂ between electrodes, by the electrode", "what_changes": "the electrode. The atom with the hole differs too, as each member says", "about": "These values are gathered from the members' own records, and the series may have further members that aren't given here. A pair of members is compared in the methods that have both. The methods disagree on it if two put it in opposite orders, each by more than any stated margin, and it's otherwise too close to tell if one is within that margin. Signs are counted likewise. A percentage is null where the mean size is within the margin. Agreement between methods doesn't show that they're right.", "quantities": [{"quantity": "the added atom's C 1s binding energy from the Fermi level, in eV", "methods_and_checks": ["XPS binding energies by ΔSCF in VASP 6.6.1, with plane waves to 420 eV and PAW potentials, in the meta-GGA r²SCAN, the meta-GGA LAK and the GGA PBEsol, each self-consistent. A binding energy is the total energy with one core electron taken from one atom, less the ground state's, with the atoms held. The valence electrons relax about the hole. The hole is spherical and has no spin, and the other core electrons are frozen, so there are no multiplets, spin–orbit splittings, satellites or widths. The structures were relaxed beforehand in our DFT code's r²SCAN. The runs have the one k-point (¼, ¼, 0), 0.2 eV of Gaussian smearing and no spin. The electron goes to the Fermi level, so the cell stays neutral. The hole's periodic images are removed by this study's own model of a Gaussian charge between grounded plates, with the oxide's calculated optical permittivity. The metal's electrons screen the hole, partly on its own atom, whose gain is counted in the bands within about 1 eV of the Fermi level. Holes are made only in the metal and within about 5.5 Å of it, since in so small a cell a further one and its images can pull the oxide's conduction band down to the Fermi level. The defect has the lowest form that a search found near its site, from starts that were built by rule or proposed by learned potentials. It's named as it was built, and its bonds show what it became. Only a few of the added and near atoms have a hole. Most near ones were picked for a bond to an added atom or for the largest change of their potential in our DFT code, so they aren't typical. The Fermi level sets its charge. Its own images are removed by that model too, with the static permittivity and a charge that is fitted to the far atoms' levels. Each binding energy is calculated as a difference from the same line in a gas, and put on an absolute scale by the measured C 1s at 290.91 eV in CH₄ (as given in Huang, J. Chem. Theory Comput., 20, 7990, 2024). A shift uses no measured value. Against measurements, this study's HSE06 values (r²SCAN's at metals) were off on average by 0.32 eV (28.4%) in 55 shifts of atoms at interfaces or defects (with the right sign in 50 of the 51 of 0.3 eV or more), 0.33 eV (12.1%) in 16 shifts between layers (with the right sign in 16 of the 16 of 0.3 eV or more) and 0.42 eV (42% of a typical shift of 1 eV) in 38 lines counted from another element's or from a metal's Fermi level. Our marks are 25% with nine right signs in ten for each of the first two groups, and 0.5 eV for the third. By those, the first misses. Without GeO₂'s values, whose miss led us to change Ge's PAW file, the first group was 0.29 eV (26.6%) off, and the first misses. 49 more measured values have no calculated one. A measured peak's assignment to a bonding is itself often inferred, and some were measured on another shell, as Ga's and Ge's 3d. As a test of the frozen core, HSE06's shifts between gas molecules were set against all-electron ΔSCF in PySCF: C 1s was, on average over 6 shifts, 0.09 eV (2%) off, mostly too large. Each value is one atom's, in one small model, and atoms of one bonding differ by a few tenths of an eV in a glass. The core is frozen but for the hole."], "members": [{"member": "Mo(110) with 1.8 more O per nm²: C in place of O (built at O193), 1.4 Å outside the electrode's outer plane at interface 1: C211, added, with bonds to three Mo and one Si", "r²SCAN": 282.31, "LAK": 282.24, "PBEsol": 282.68}, {"member": "TiN(001) with 1.7 more O per nm²: C in place of O (built at O241), 2.7 Å into the amorphous SiO₂ from the electrode's outer plane at interface 1: C267, added, with bonds to three Si", "note": "With the defect, O142 lies 2.2 Å from its own site in the clean stack.", "r²SCAN": 281.93, "LAK": 281.97, "PBEsol": 282.19}], "agreement": {"margin": 0.1, "all methods": {"on_each_member's_sign": {"agree": 2, "disagree": 0}, "on_each_pair's_order": {"agree": 1, "disagree": 0}}, "LAK against r²SCAN": {"on_each_member's_sign": {"agree": 2, "disagree": 0}, "on_each_pair's_order": {"agree": 1, "disagree": 0}, "mean_difference": -0.015, "mean_absolute_difference_as_percent_of_the_mean_size": 0.0, "mean_absolute_difference_in_changes_between_members_as_percent_of_their_mean_size": 28.9}, "PBEsol against r²SCAN": {"on_each_member's_sign": {"agree": 2, "disagree": 0}, "on_each_pair's_order": {"agree": 1, "disagree": 0}, "mean_difference": 0.315, "mean_absolute_difference_as_percent_of_the_mean_size": 0.1, "mean_absolute_difference_in_changes_between_members_as_percent_of_their_mean_size": 28.9}}}, {"quantity": "the change that the defect makes in an atom's O 1s binding energy, in eV", "methods_and_checks": ["XPS binding energies by ΔSCF in VASP 6.6.1, with plane waves to 420 eV and PAW potentials, in the meta-GGA r²SCAN, the meta-GGA LAK and the GGA PBEsol, each self-consistent. A binding energy is the total energy with one core electron taken from one atom, less the ground state's, with the atoms held. The valence electrons relax about the hole. The hole is spherical and has no spin, and the other core electrons are frozen, so there are no multiplets, spin–orbit splittings, satellites or widths. The structures were relaxed beforehand in our DFT code's r²SCAN. The runs have the one k-point (¼, ¼, 0), 0.2 eV of Gaussian smearing and no spin. The electron goes to the Fermi level, so the cell stays neutral. The hole's periodic images are removed by this study's own model of a Gaussian charge between grounded plates, with the oxide's calculated optical permittivity. The metal's electrons screen the hole, partly on its own atom, whose gain is counted in the bands within about 1 eV of the Fermi level. Holes are made only in the metal and within about 5.5 Å of it, since in so small a cell a further one and its images can pull the oxide's conduction band down to the Fermi level. The defect has the lowest form that a search found near its site, from starts that were built by rule or proposed by learned potentials. It's named as it was built, and its bonds show what it became. Only a few of the added and near atoms have a hole. Most near ones were picked for a bond to an added atom or for the largest change of their potential in our DFT code, so they aren't typical. The Fermi level sets its charge. Its own images are removed by that model too, with the static permittivity and a charge that is fitted to the far atoms' levels. Each binding energy is calculated as a difference from the same line in a gas, and put on an absolute scale by the measured O 1s at 539.9 eV in H₂O (as given in Huang, J. Chem. Theory Comput., 20, 7990, 2024). A shift uses no measured value. Against measurements, this study's HSE06 values (r²SCAN's at metals) were off on average by 0.32 eV (28.4%) in 55 shifts of atoms at interfaces or defects (with the right sign in 50 of the 51 of 0.3 eV or more), 0.33 eV (12.1%) in 16 shifts between layers (with the right sign in 16 of the 16 of 0.3 eV or more) and 0.42 eV (42% of a typical shift of 1 eV) in 38 lines counted from another element's or from a metal's Fermi level. Our marks are 25% with nine right signs in ten for each of the first two groups, and 0.5 eV for the third. By those, the first misses. Without GeO₂'s values, whose miss led us to change Ge's PAW file, the first group was 0.29 eV (26.6%) off, and the first misses. 49 more measured values have no calculated one. A measured peak's assignment to a bonding is itself often inferred, and some were measured on another shell, as Ga's and Ge's 3d. Of the shifts in the first two groups, O's 12 were 0.50 eV (32.1%) off. As a test of the frozen core, HSE06's shifts between gas molecules were set against all-electron ΔSCF in PySCF: O 1s was, on average over 15 shifts, 0.02 eV (1%) off. Each value is one atom's, in one small model, and atoms of one bonding differ by a few tenths of an eV in a glass. The core is frozen but for the hole."], "members": [{"member": "Mo(110) with 1.8 more O per nm²: C in place of O (built at O193), 1.4 Å outside the electrode's outer plane at interface 1: O190, 2.9 Å from the defect's centre, with bonds to two Si", "r²SCAN": -0.55, "LAK": -0.55, "PBEsol": -0.53}, {"member": "TiN(001) with 1.7 more O per nm²: C in place of O (built at O241), 2.7 Å into the amorphous SiO₂ from the electrode's outer plane at interface 1: O142, 3.0 Å from the defect's centre, with bonds to one Si and one Ti", "note": "With the defect, O142 lies 2.2 Å from its own site in the clean stack.", "r²SCAN": -2.29, "LAK": -2.35, "PBEsol": -2.13}], "agreement": {"margin": 0.1, "all methods": {"on_each_member's_sign": {"agree": 2, "disagree": 0}, "on_each_pair's_order": {"agree": 1, "disagree": 0}}, "LAK against r²SCAN": {"on_each_member's_sign": {"agree": 2, "disagree": 0}, "on_each_pair's_order": {"agree": 1, "disagree": 0}, "mean_difference": -0.03, "mean_absolute_difference_as_percent_of_the_mean_size": 2.1, "mean_absolute_difference_in_changes_between_members_as_percent_of_their_mean_size": 3.4}, "PBEsol against r²SCAN": {"on_each_member's_sign": {"agree": 2, "disagree": 0}, "on_each_pair's_order": {"agree": 1, "disagree": 0}, "mean_difference": 0.09, "mean_absolute_difference_as_percent_of_the_mean_size": 6.3, "mean_absolute_difference_in_changes_between_members_as_percent_of_their_mean_size": 8.0}}}, {"quantity": "the change that the defect makes in an atom's Si 2p binding energy, in eV", "methods_and_checks": ["XPS binding energies by ΔSCF in VASP 6.6.1, with plane waves to 420 eV and PAW potentials, in the meta-GGA r²SCAN, the meta-GGA LAK and the GGA PBEsol, each self-consistent. A binding energy is the total energy with one core electron taken from one atom, less the ground state's, with the atoms held. The valence electrons relax about the hole. The hole is spherical and has no spin, and the other core electrons are frozen, so there are no multiplets, spin–orbit splittings, satellites or widths. The structures were relaxed beforehand in our DFT code's r²SCAN. The runs have the one k-point (¼, ¼, 0), 0.2 eV of Gaussian smearing and no spin. The electron goes to the Fermi level, so the cell stays neutral. The hole's periodic images are removed by this study's own model of a Gaussian charge between grounded plates, with the oxide's calculated optical permittivity. The metal's electrons screen the hole, partly on its own atom, whose gain is counted in the bands within about 1 eV of the Fermi level. Holes are made only in the metal and within about 5.5 Å of it, since in so small a cell a further one and its images can pull the oxide's conduction band down to the Fermi level. The defect has the lowest form that a search found near its site, from starts that were built by rule or proposed by learned potentials. It's named as it was built, and its bonds show what it became. Only a few of the added and near atoms have a hole. Most near ones were picked for a bond to an added atom or for the largest change of their potential in our DFT code, so they aren't typical. The Fermi level sets its charge. Its own images are removed by that model too, with the static permittivity and a charge that is fitted to the far atoms' levels. Each binding energy is calculated as a difference from the same line in a gas, and put on an absolute scale by the measured Si 2p at 107.3 eV in SiH₄ (as given in Ozaki, arXiv:1607.05544, 2016). A shift uses no measured value. Against measurements, this study's HSE06 values (r²SCAN's at metals) were off on average by 0.32 eV (28.4%) in 55 shifts of atoms at interfaces or defects (with the right sign in 50 of the 51 of 0.3 eV or more), 0.33 eV (12.1%) in 16 shifts between layers (with the right sign in 16 of the 16 of 0.3 eV or more) and 0.42 eV (42% of a typical shift of 1 eV) in 38 lines counted from another element's or from a metal's Fermi level. Our marks are 25% with nine right signs in ten for each of the first two groups, and 0.5 eV for the third. By those, the first misses. Without GeO₂'s values, whose miss led us to change Ge's PAW file, the first group was 0.29 eV (26.6%) off, and the first misses. 49 more measured values have no calculated one. A measured peak's assignment to a bonding is itself often inferred, and some were measured on another shell, as Ga's and Ge's 3d. Of the shifts in the first two groups, Si's 36 were 0.20 eV (10.8%) off. As a test of the frozen core, HSE06's shifts between gas molecules were set against all-electron ΔSCF in PySCF: Si 2p was, on average over 5 shifts, 0.26 eV (12%) too large. Each value is one atom's, in one small model, and atoms of one bonding differ by a few tenths of an eV in a glass. The core is frozen but for the hole."], "members": [{"member": "Mo(110) with 1.8 more O per nm²: C in place of O (built at O193), 1.4 Å outside the electrode's outer plane at interface 1: Si175, bonded to the added C, with bonds to three O and one C", "r²SCAN": -0.92, "LAK": -0.94, "PBEsol": -0.85}, {"member": "TiN(001) with 1.7 more O per nm²: C in place of O (built at O241), 2.7 Å into the amorphous SiO₂ from the electrode's outer plane at interface 1: Si259, bonded to the added C, with bonds to two O, one C and one N", "note": "With the defect, O142 lies 2.2 Å from its own site in the clean stack.", "r²SCAN": -1.41, "LAK": -1.45, "PBEsol": -1.28}], "agreement": {"margin": 0.1, "all methods": {"on_each_member's_sign": {"agree": 2, "disagree": 0}, "on_each_pair's_order": {"agree": 1, "disagree": 0}}, "LAK against r²SCAN": {"on_each_member's_sign": {"agree": 2, "disagree": 0}, "on_each_pair's_order": {"agree": 1, "disagree": 0}, "mean_difference": -0.03, "mean_absolute_difference_as_percent_of_the_mean_size": 2.6, "mean_absolute_difference_in_changes_between_members_as_percent_of_their_mean_size": 4.1}, "PBEsol against r²SCAN": {"on_each_member's_sign": {"agree": 2, "disagree": 0}, "on_each_pair's_order": {"agree": 1, "disagree": 0}, "mean_difference": 0.1, "mean_absolute_difference_as_percent_of_the_mean_size": 8.6, "mean_absolute_difference_in_changes_between_members_as_percent_of_their_mean_size": 12.2}}}]}